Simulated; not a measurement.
{"formula": "Hf2RuPt5", "space_group": "Pbam", "property": "electric field gradients and quadrupole couplings", "method": {"name": "r²SCAN", "program": "dft", "known_error": "These runs use's own PAW data, which differ from the ground state's."}, "notes": ["The gradients are for atoms at rest. Vzz is the tensor's principal value of largest size. A coupling is the size of eQVzz/h, for the isotope's tabulated quadrupole moment Q (Stone, IAEA, INDC(NDS)-0833, 2021). A site's number counts its element's sites in the structure's order.", "Spin–orbit coupling is left out, which can move the gradients at and beside Hf and Pt. In our tests it moved some heavy elements' by next to nothing, and Bi's in Bi₂Se₃ by over half."], "caution": "Some of these results are doubtful; see the notes after them.", "values": {"sites": {"Hf": {"Vzz_1e21_V_per_m2": null}, "Ru": {"Vzz_1e21_V_per_m2": -3.11, "asymmetry": 0.05, "isotope": "101Ru", "quadrupole_coupling_size_MHz": 34.6, "highest_NQR_line_MHz": 10.4}, "Pt1": {"Vzz_1e21_V_per_m2": -7.06, "asymmetry": 0.19, "Vzz_axis": "at 48° to its shortest bond (to Pt)"}, "Pt2": {"Vzz_1e21_V_per_m2": -5.32, "asymmetry": 0.44, "Vzz_axis": "along c"}, "Pt3": {"Vzz_1e21_V_per_m2": -5.75, "asymmetry": 0.02, "Vzz_axis": "at 46° to its shortest bond (to Pt)"}}}, "structure": {"cell": {"a": 5.659, "b": 11.319, "c": 3.957}, "sites": [["Hf", "4g", 0.2396, 0.1215, 0], ["Ru", "2b", 0, 0, 0.5], ["Pt", "2d", 0, 0.5, 0.5], ["Pt", "4g", 0.2479, 0.3765, 0], ["Pt", "4h", 0.0068, 0.7509, 0.5]], "relaxed_in": "r²SCAN", "starting_structure": "a guess, made by putting other elements into another crystal's structure, and relaxing or resizing it with learned potentials"}, "ground_state": {"method": "r²SCAN", "program": "dft", "energy_above_hull_meV_per_atom": 7, "magnetic_order": "none"}, "notes_on_the_results": {"notes": ["In 10²¹ V/m², Vzz comes out as +0.79 (asymmetry 0.85) at Hf. That isn't given as a value, since it changes much with the k-points.", "By Löwdin's projections in the DFT code, Pt1's d orbitals hold 8.91 electrons, and dxy + dx²−y² − (dxz + dyz)/2 − dz² is +0.02, with z along the axis of Vzz; Pt2's d orbitals hold 8.91 electrons, and dxy + dx²−y² − (dxz + dyz)/2 − dz² is +0.01, with z along the axis of Vzz; Pt3's d orbitals hold 8.93 electrons, and dxy + dx²−y² − (dxz + dyz)/2 − dz² is +0.02, with z along the axis of Vzz. These counts move charge from anions to cations, so they compare only between sites with like neighbours, and to about 0.03 electron. A positive imbalance makes Vzz more positive, but uneven p orbitals, which aren't counted, often outweigh it.", "The gradient at Pt1, Pt2 and Pt3 is what is left of large parts that cancel.", "At Ru, a coarser mesh of k-points may change the gradient by up to a quarter, or by 0.04 × 10²¹ V/m² where it is small.", "We haven't compared a gradient at Pt1, Pt2 and Pt3 with measurement, so the known error doesn't cover it.", "Where the asymmetry is near 1, Vzz's sign and axis say little."]}, "run_times": {"this_property": ["r²SCAN single point with electric field gradients (16 atoms, 704 k-points): 1.8 min on 4 vCPUs (Intel Xeon).", "r²SCAN single point with electric field gradients on a coarser k-mesh as a check (16 atoms, 324 k-points): 1.9 min on 4 vCPUs (Intel Xeon).", "r²SCAN single point (16 atoms, 324 k-points): 40 s on 16 vCPUs (Intel Xeon).", "Together these used 25 vCPU-minutes."]}}